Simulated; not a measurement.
{"formula": "CsDyCdSe3", "space_group": "Cmcm", "property": "relaxed structure and ground state", "method": {"name": "PBE0", "program": "our DFT code", "in_general": "The crystal is relaxed with density functional theory in our DFT code, a plane-wave PAW code, using PBE0, a hybrid functional with a quarter of exact exchange, with spin. DFT starts from a learned potential's guess (PET-MAD or PET-OMat) where that lies near the starting structure, and from the starting structure too where the guess goes far. A few collinear magnetic orders are tried wherever a moment survives, and the relaxation keeps the starting symmetry unless such an order lowers it. All this is at 0 K, for perfectly ordered crystals, without zero-point energy, spin–orbit coupling, a Hubbard U or long-range dispersion forces. Here r²SCAN relaxes each crystal first and searches its magnetic orders. PBE0 then relaxes it again on a coarser k-mesh, and its energy is corrected to the usual mesh by the change that r²SCAN shows between the two. In HSE06, where we tested it, that leaves an error of about 2 meV per atom in an insulator, and up to 20 in a metal. Where both functionals give a crystal no moments and a gap of over 0.15 eV, and r²SCAN shows that the coarser mesh displaces its structure, that is corrected in the same way.", "caveats": ["Holding 4f in the core can leave false steps in formation energy against La and Lu, which keep it in the valence. We haven't measured them in PBE0. A frozen 4f shell overstates the lanthanides' contraction. In our r²SCAN tests against measured cells, insulators' volumes were typically 2% too large with Pr or Nd and 1 to 2% too small with Dy to Tm, against 0.5% too large with Y, La or Lu.", "Our PAW files hold the 4f electrons of Dy in the core, as those of a trivalent ion, so its 4f moments and levels are left out unless a method treats that shell by name."]}, "notes": ["Dy is calculated as trivalent, with its 4f electrons held in the core, so their moment and levels are left out. Its PAW file is pslibrary's, regenerated by Quantum ESPRESSO 7.5's atomic code with an added f projector that was set by agreement with VASP.", "Holding 4f in the core can leave false steps in formation energy against La and Lu, which keep it in the valence. We haven't measured them in PBE0. A frozen 4f shell overstates the lanthanides' contraction. In our r²SCAN tests against measured cells, insulators' volumes were typically 2% too large with Pr or Nd and 1 to 2% too small with Dy to Tm, against 0.5% too large with Y, La or Lu."], "structure": {"cell": {"a": 4.279, "b": 16.2, "c": 11.15}, "sites": [["Cs", "4c", 0, 0.2568, 0.25], ["Dy", "4a", 0, 0, 0], ["Cd", "4c", 0, 0.54, 0.25], ["Se", "4c", 0, 0.9408, 0.25], ["Se", "8f", 0, 0.3832, 0.5458]], "relaxed_in": "PBE0", "starting_structure": "a measured one from the Crystallography Open Database", "before_relaxation": {"space_group": "Cmcm", "cell": {"a": 4.242, "b": 15.827, "c": 11.083}, "sites": [["Cs", "4c", 0, 0.2574, 0.25], ["Dy", "4a", 0, 0, 0], ["Cd", "4c", 0, 0.5417, 0.25], ["Se", "4c", 0, 0.9402, 0.25], ["Se", "8f", 0, 0.3798, 0.5453]]}}, "values": {"volume_Å3_per_atom": 32.21, "density_g_per_cm3": 5.54, "band_gap_eV": 3.73, "least_direct_gap_eV": 3.73, "magnetic_order_without_4f_moments": "none"}, "measured": ["Measured at 153 K: a = 4.242 Å, b = 15.827 Å and c = 11.083 Å (Mitchell et al., Inorganic Chemistry, 2003; COD 4313794). The relaxed volume is 3.9% larger. In the measured cell, the relaxed fractional coordinates put every atom within 0.06 Å of its measured place."], "notes_on_the_results": {"notes": ["Relaxed CsDyCdSe₃: space group Cmcm, 12 atoms in the primitive cell, 32.21 Å³ per atom, 5.54 g/cm³", "Neighbours: Cs has 8 Se (2 at 3.67, 4 at 3.86 and 2 at 3.88 Å). Dy has 6 Se (4 at 2.90 and 2 at 2.95 Å) [DySe₆ octahedron, angles 85 to 95°]. Cd has 4 Se (2 at 2.59 and 2 at 2.68 Å) [CdSe₄ tetrahedron, angles 106 to 123°]. Se1 has 2 Cd at 2.68 Å (106° apart), 2 Dy at 2.95 Å and 2 Cs at 3.67 Å. Se2 has 1 Cd at 2.59 Å, 2 Dy at 2.90 Å and 3 Cs (2 at 3.86 and 1 at 3.88 Å). The shortest Dy–Cd distance is 3.57 Å.", "Formation energy: −1.567 eV per atom, from bcc Cs (space group Im-3m), hcp Dy (space group P6_3/mmc, with weak antiferromagnetic 5d moments in PBE0), hcp Cd (space group P6_3/mmc) and trigonal Se (space group P3_121).", "Magnetism: no moments. Dy's 4f moment is left out, since its 4f electrons are held in the core.", "r²SCAN had relaxed the crystal to 31.97 Å³ per atom.", "Band gap (PBE0): 3.73 eV, direct, at Γ. On this structure r²SCAN's gap is 2.68 eV, and direct."]}, "run_times": {"this_calculation": ["Our DFT code, r²SCAN single point, 4 runs (12 atoms): from 9 s (20 k-points) to 32 s (24 k-points, spin-polarised) on 4 vCPUs (AMD EPYC), summing to 76 s.", "Our DFT code, r²SCAN relaxation (12 atoms, 24 k-points, 5 steps): 25 s on 4 vCPUs (AMD EPYC).", "Our DFT code, PBE0 relaxation (12 atoms, 20 k-points, 4 steps): 3.2 min on 16 vCPUs (AMD EPYC).", "Our DFT code, r²SCAN single point with band energies (12 atoms, 24 k-points, bands at 49 k-points): 10 s on 16 vCPUs (Intel Xeon).", "Our DFT code, r²SCAN single point with band energies (12 atoms, 24 k-points, bands at 4 k-points): 9 s on 4 vCPUs (AMD EPYC).", "Our DFT code, PBE0 single point with band energies (12 atoms, 24 k-points, bands at 1 k-point): 67 s on 16 vCPUs (AMD EPYC).", "Together these used 79 vCPU-minutes."]}}